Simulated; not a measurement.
{"subject": "A step of wet etching: the Si–Br bond of Si(SiH₃)₃–Br, attacked in water by HF₂⁻, with 2 further water molecules", "context": "The cluster is a free molecule that stands for one site of silicon after a halogen's etch, with no lattice to hold it. The etchant is met in buffered and dilute HF. Clusters and etchants are crossed systematically, so this needn't be a workable etch, and one step's rate isn't a film's etch rate.", "cluster_smiles": "[SiH3][Si:1]([SiH3])([SiH3])[Br:2]", "etchant_smiles": "[F-:3].F", "numbered_atoms": "1 is the centre, 2 leaves it, and 3 or an atom like it attacks. Protons on N, O, S and halogens are free to move, so the names are of the starting forms.", "total_charge": -1, "method": {"search": "A learned potential (OrbMol-v2), with a correction for the solvent that we fitted to DFT, searched at random for the complexes, intermediates and saddles, with protons passing directly or by way of the other molecules. It kept only paths on which the named etchant breaks the named bond, though a water may bind the centre too, and which leave the cluster's other bonds whole. So an attack by another of the molecules, on another bond or on a capping group may be faster. Most of that search ran on a quicker network that we taught to copy the potential, which then refined the lowest. All structures are closed shells, so no path by way of radicals, or of the solid's own electrons and holes, was searched.", "structures_and_vibrations": "B3LYP-D4 in PySCF, in a C-PCM continuum of water with SMD's radii (but at least 2 Å for metals), then converged the lowest candidates, followed each saddle downhill to both its ends by relaxations in short steps, and gave the vibrations, by differences of its forces. Its basis is def2-SVP on H to F, and def2-TZVP on heavier atoms without the main groups' f functions, with diffuse functions on N, chalcogens and halogens. Every structure, vibration and energy here is from DFT or beyond. ", "energies": "Final energies are single points by PySCF, in the def2-TZVPD basis with density fitting, in SMD's continuum of water at 25 °C, with SMD18's radii for Br and I and at least 2 Å for each metal. Elements past Kr have def2's scalar-relativistic core potentials, and there is no other relativity, no spin–orbit coupling and no counterpoise correction. The second continuum is C-PCM, with 1.2 times the van der Waals radii (1.32 Å for H, and at least 2.4 Å for metals) and no surface tensions. The values in a vacuum are on the same structures. There most ions with two or more negative charges don't bind their last electrons, which only the basis holds in. CCSD(T) is a composite estimate of its basis limit in a vacuum, with ωB97M-V's solvation energy added: Hartree–Fock in quadruple zeta, MP2's correlation extrapolated from triple and quadruple zeta (both by PySCF), and Psi4's DLPNO-CCSD(T) less its local MP2 in triple zeta, with its normal cut-offs, but for a tight one on pairs and looser ones on triples. The bases are jun-cc-pV(n+d)Z for H, B to F and Al to Cl, cc-pwCVnZ for the d block, and aug-cc-pwCVnZ less its highest diffuse shell for the heavier p block, with core potentials from Cu on. The d block's outer cores and the heavier p block's d shells are correlated, and other cores are frozen. On 14 small reactions of ours, the local approximation was 0.014 eV (0.6% of their mean size) from canonical CCSD(T) on average, and at most 0.04 eV (3%), and bound every complex a little too weakly.", "charges_and_bond_orders": "Charges, Wiberg's bond orders (both in intrinsic atomic orbitals) and frontier levels are ωB97M-V's in SMD. Atoms are numbered by their lines in that point's own structure, and angles are in degrees.", "free_energies": "A free energy adds to each method's energy the zero-point and thermal terms of a rigid rotor and harmonic oscillator, with Grimme's free-rotor entropy for soft modes, at 1 mol/L. Each state is the lowest arrangement that was found for it, with no symmetry number or entropy of conformers, so values are for one bond. Changes of conformer and of hydrogen bonds, the moves of protons away from an intermediate's centre or within the reactants' and products' complexes, and a metal's uptake of water are all taken to be fast.", "barriers_and_rates": "The barrier is the largest rise in free energy along the path, from the separate reactants, their complex, or any intermediate that is reached before that rise's top. B3LYP-D4, with estimated thermal terms, judges which minima off the path are so reached. But where such a minimum seemed deep enough to raise the barrier, and its way in lay within about 30 kJ/mol of that top, ωB97M-V at 25 °C settles it for all methods. Every method's barrier is along the path that is lowest by ωB97M-V, which needn't be its own lowest. Rates are Eyring's, with no tunnelling or recrossing. The continuum is that of pure water at 25 °C at every temperature, which is a rough stand-in for a hot or concentrated bath, and its own entropy is counted in the energy. Bringing molecules together costs a gas's entropy here, so a barrier from the separate reactants probably grows too fast with temperature, by roughly 15 kJ/mol in 100 K, and these rates give no reliable activation energy."}, "known_errors": "These calculations missed their check against measurements, in every method. On 31 measured rates of molecules in water, ωB97M-V's barriers are 13 kJ/mol (17%) off on average, which is over a hundredfold in rate. It orders 49 of 53 clearly different pairs of molecules' rates rightly, but its differences are about as far off as the measured ones are large. Against 19 etch rates of Si, Ge and their compounds, each taken as one site's barrier, it's 27 kJ/mol (30%) off, and orders only 16 of 21 clear pairs rightly, so it doesn't predict selectivities. Its 22 activation energies are 30 kJ/mol (51%) too low on average. No molecule tested an oxidation, fluoride's attack on Si, or any bond of Si or Ge but Si–O, and nothing tested HfO₂, ZrO₂, a low-k film or any III–V compound but AlN. In our own tests, three new searches in place of the one, with an earlier and less thorough way of following them up, moved 102 barriers by 4 kJ/mol (6%) on average, 13 of them by over 10, and by at most 26. Converging and vibrating the structures again in a triple-zeta basis on every atom moved 21 smaller cases' barriers by 1.2 kJ/mol (1.4%) on average, and by at most 4. The forces leave out the grid's response. Adding it, on a finer grid, moved 34 structures' free energies by 0.3 kJ/mol on average (0.4% of a typical barrier), and by at most 3.", "separate_reactants": {"about": "The zero of every level is the cluster alone at 1 mol/L, and the etchant together with its waters at 1 mol/L, each in the continuum. The etchant's waters are arranged as in a further search, for forms with fewer hydrogen bonds, whose softer vibrations lower the free energy. ", "cluster": {"centre": "Si2", "centre's_charge": 0.14, "centre's_neighbours": [{"atoms": "Si2–Br5", "group": "Br, which leaves", "length_ang": 2.303, "bond_order": 0.86, "charge": -0.32, "hydrogen_bonds_accepted": 0}, {"atoms": "Si2–Si1", "group": "SiH₃", "length_ang": 2.346, "bond_order": 0.97, "charge": 0.42, "angle_from_the_leaving_atom": 106}, {"atoms": "Si2–Si3", "group": "SiH₃", "length_ang": 2.346, "bond_order": 0.97, "charge": 0.42, "angle_from_the_leaving_atom": 106}, {"atoms": "Si2–Si4", "group": "SiH₃", "length_ang": 2.346, "bond_order": 0.97, "charge": 0.42, "angle_from_the_leaving_atom": 106}], "highest_filled_eV": -9.547, "lowest_empty_eV": 0.407}, "etchant_with_its_waters": {"molecules": "HF₂⁻ + 2 H₂O", "highest_filled_eV": -11.267, "imaginary_modes_counted_as_real_per_cm": ["16i", "4i"]}}, "mechanism": "associative: the centre takes a new group, and the bond breaks afterwards", "lowest_path_found": [{"point": "the reactants' complex", "molecules": "Si₄H₉Br + HF₂⁻ + 2 H₂O", "free_energy_at_25_C_kJ_per_mol": {"ωB97M-V": 20.5, "PBE0-D3(BJ)": 31.3, "r²SCAN-D4": 25.3, "LC-ωPBE-D3(BJ)": 28.7, "ωB97M-V in C-PCM": 26.6}, "energy_without_thermal_terms_by_ωB97M-V_kJ_per_mol": -41.6, "centre": "Si2", "centre's_charge": 0.18, "centre's_neighbours": [{"atoms": "Si2–Br5", "group": "Br, which leaves", "length_ang": 2.368, "bond_order": 0.75, "charge": -0.41, "hydrogen_bonds_accepted": 0}, {"atoms": "Si2–Si1", "group": "SiH₃", "length_ang": 2.344, "bond_order": 0.97, "charge": 0.44, "angle_from_the_leaving_atom": 103}, {"atoms": "Si2–Si3", "group": "SiH₃", "length_ang": 2.346, "bond_order": 0.97, "charge": 0.43, "angle_from_the_leaving_atom": 103}, {"atoms": "Si2–Si4", "group": "SiH₃", "length_ang": 2.344, "bond_order": 0.97, "charge": 0.44, "angle_from_the_leaving_atom": 103}]}, {"point": "held point 1", "what": "No lower saddle was found for this part, in which Si2–F6 forms. In its place this is the structure relaxed with Si2–F6 held apart, from which DFT falls to the bonded side when it's let go.", "force_left_on_that_bond_eV_per_ang": 0.1, "free_energy_at_25_C_kJ_per_mol": {"ωB97M-V": 38.4, "PBE0-D3(BJ)": 42.5, "r²SCAN-D4": 36.0, "LC-ωPBE-D3(BJ)": 43.6, "ωB97M-V in C-PCM": 41.8}, "energy_without_thermal_terms_by_ωB97M-V_kJ_per_mol": -26.7, "centre": "Si2", "centre's_charge": 0.14, "centre's_neighbours": [{"atoms": "Si2–Br5", "group": "Br, which leaves", "length_ang": 2.319, "bond_order": 0.84, "charge": -0.34, "hydrogen_bonds_accepted": 0}, {"atoms": "Si2–Si1", "group": "SiH₃", "length_ang": 2.345, "bond_order": 0.98, "charge": 0.42, "angle_from_the_leaving_atom": 104}, {"atoms": "Si2–Si3", "group": "SiH₃", "length_ang": 2.347, "bond_order": 0.97, "charge": 0.42, "angle_from_the_leaving_atom": 103}, {"atoms": "Si2–Si4", "group": "SiH₃", "length_ang": 2.354, "bond_order": 0.97, "charge": 0.44, "angle_from_the_leaving_atom": 106}, {"atoms": "Si2–F6", "group": "F", "length_ang": 3.277, "bond_order": 0, "charge": -0.63, "hydrogen_bonds_accepted": 2, "angle_from_the_leaving_atom": 170}]}, {"point": "intermediate 1", "what": "an adduct", "molecules": "Si₄H₉BrF⁻ + HF + 2 H₂O", "free_energy_at_25_C_kJ_per_mol": {"ωB97M-V": -13.1, "PBE0-D3(BJ)": 0.8, "r²SCAN-D4": -5.4, "LC-ωPBE-D3(BJ)": 0.8, "ωB97M-V in C-PCM": -20.9}, "energy_without_thermal_terms_by_ωB97M-V_kJ_per_mol": -83.1, "centre": "Si2", "centre's_charge": 0.45, "centre's_neighbours": [{"atoms": "Si2–Br5", "group": "Br, which leaves", "length_ang": 2.92, "bond_order": 0.24, "charge": -0.7, "hydrogen_bonds_accepted": 0}, {"atoms": "Si2–Si1", "group": "SiH₃", "length_ang": 2.341, "bond_order": 0.97, "charge": 0.39, "angle_from_the_leaving_atom": 80}, {"atoms": "Si2–Si3", "group": "SiH₃", "length_ang": 2.341, "bond_order": 0.97, "charge": 0.4, "angle_from_the_leaving_atom": 79}, {"atoms": "Si2–Si4", "group": "SiH₃", "length_ang": 2.342, "bond_order": 0.98, "charge": 0.39, "angle_from_the_leaving_atom": 79}, {"atoms": "Si2–F6", "group": "F", "length_ang": 1.728, "bond_order": 0.46, "charge": -0.61, "hydrogen_bonds_accepted": 1, "angle_from_the_leaving_atom": 180}]}, {"point": "held point 2", "what": "No clearly lower saddle was found for this part, in which Si2–Br5 breaks. So B3LYP-D4 held that bond at a series of lengths, and relaxed each structure from its neighbour, starting from an arrangement that the learned potential had searched for. All of that scan lies under a minimum with the bond whole, in another arrangement, so this is that minimum, with the bond held. Any barrier between the two arrangements isn't counted.", "scan's_lengths_ang": [2.93, 3.06], "scan's_B3LYP-D4_energies_above_a_minimum_with_the_bond_whole_kJ_per_mol": [-12.0, -13.4], "free_energy_at_25_C_kJ_per_mol": {"ωB97M-V": -12.6, "PBE0-D3(BJ)": 1.3, "r²SCAN-D4": -4.9, "LC-ωPBE-D3(BJ)": 1.3, "ωB97M-V in C-PCM": -20.4}, "energy_without_thermal_terms_by_ωB97M-V_kJ_per_mol": -83.1, "centre": "Si2", "centre's_charge": 0.45, "centre's_neighbours": [{"atoms": "Si2–Br5", "group": "Br, which leaves", "length_ang": 2.92, "bond_order": 0.24, "charge": -0.7, "hydrogen_bonds_accepted": 0}, {"atoms": "Si2–Si1", "group": "SiH₃", "length_ang": 2.341, "bond_order": 0.97, "charge": 0.39, "angle_from_the_leaving_atom": 80}, {"atoms": "Si2–Si3", "group": "SiH₃", "length_ang": 2.341, "bond_order": 0.97, "charge": 0.4, "angle_from_the_leaving_atom": 79}, {"atoms": "Si2–Si4", "group": "SiH₃", "length_ang": 2.342, "bond_order": 0.98, "charge": 0.39, "angle_from_the_leaving_atom": 79}, {"atoms": "Si2–F6", "group": "F", "length_ang": 1.728, "bond_order": 0.46, "charge": -0.61, "hydrogen_bonds_accepted": 1, "angle_from_the_leaving_atom": 180}]}, {"point": "the products' complex", "molecules": "Si₄H₉F + Br⁻ + HF + 2 H₂O", "free_energy_at_25_C_kJ_per_mol": {"ωB97M-V": -25.1, "PBE0-D3(BJ)": -13.5, "r²SCAN-D4": -18.7, "LC-ωPBE-D3(BJ)": -12.7, "ωB97M-V in C-PCM": -29.2}, "energy_without_thermal_terms_by_ωB97M-V_kJ_per_mol": -98.7, "centre": "Si2", "centre's_charge": 0.51, "centre's_neighbours": [{"atoms": "Si2–Br5", "group": "Br, which leaves", "length_ang": 3.163, "bond_order": 0.14, "charge": -0.67, "hydrogen_bonds_accepted": 2}, {"atoms": "Si2–Si1", "group": "SiH₃", "length_ang": 2.35, "bond_order": 0.97, "charge": 0.39}, {"atoms": "Si2–Si3", "group": "SiH₃", "length_ang": 2.349, "bond_order": 0.97, "charge": 0.38}, {"atoms": "Si2–Si4", "group": "SiH₃", "length_ang": 2.35, "bond_order": 0.97, "charge": 0.39}, {"atoms": "Si2–F7", "group": "F", "length_ang": 1.681, "bond_order": 0.53, "charge": -0.62, "hydrogen_bonds_accepted": 0}]}], "barrier": {"at_25_C_kJ_per_mol": {"ωB97M-V": 38.4, "PBE0-D3(BJ)": 42.5, "r²SCAN-D4": 36.0, "LC-ωPBE-D3(BJ)": 43.6, "ωB97M-V in C-PCM": 41.8}, "range_over_the_methods_kJ_per_mol": 7.6, "that_range_as_percent_of_ωB97M-V's_barrier": 20, "by_ωB97M-V_it_runs": "from the separate reactants to held point 1", "its_parts_by_ωB97M-V_kJ_per_mol": {"energy_in_a_vacuum": -71.0, "the_continuum": 44.4, "zero_point_energy": 6.4, "thermal_enthalpy": -1.5, "minus_T_times_entropy": 60.1}, "the_same_rise_by_the_structures'_B3LYP-D4_kJ_per_mol": 48.1}, "rates": [{"celsius": 25, "barrier_by_ωB97M-V_kJ_per_mol": 38.4, "log10_of_the_rate_per_second_with_1_mol_per_L_of_etchant": {"ωB97M-V": 6.1, "PBE0-D3(BJ)": 5.3, "r²SCAN-D4": 6.5, "LC-ωPBE-D3(BJ)": 5.2, "ωB97M-V in C-PCM": 5.5}, "log10_of_the_dilute_rate_constant_from_the_separate_reactants_by_ωB97M-V_L_per_mol_s": 6.1}, {"celsius": 80, "barrier_by_ωB97M-V_kJ_per_mol": 49.4, "log10_of_the_rate_per_second_with_1_mol_per_L_of_etchant": {"ωB97M-V": 5.6, "PBE0-D3(BJ)": 4.9, "r²SCAN-D4": 5.9, "LC-ωPBE-D3(BJ)": 4.8, "ωB97M-V in C-PCM": 5.0}}], "other_minima": [{"point": "intermediate 2", "what": "an adduct", "molecules": "Si₄H₁₁OBr + HF₂⁻ + H₂O", "free_energy_at_25_C_kJ_per_mol": {"ωB97M-V": 17.6, "PBE0-D3(BJ)": 24.8, "r²SCAN-D4": 20.2, "LC-ωPBE-D3(BJ)": 24.1, "ωB97M-V in C-PCM": 4.5}, "energy_without_thermal_terms_by_ωB97M-V_kJ_per_mol": -53.6, "centre": "Si2", "centre's_charge": 0.35, "centre's_neighbours": [{"atoms": "Si2–Br5", "group": "Br, which leaves", "length_ang": 2.9, "bond_order": 0.24, "charge": -0.69, "hydrogen_bonds_accepted": 0}, {"atoms": "Si2–Si1", "group": "SiH₃", "length_ang": 2.339, "bond_order": 0.98, "charge": 0.41, "angle_from_the_leaving_atom": 80}, {"atoms": "Si2–Si3", "group": "SiH₃", "length_ang": 2.341, "bond_order": 0.98, "charge": 0.4, "angle_from_the_leaving_atom": 80}, {"atoms": "Si2–Si4", "group": "SiH₃", "length_ang": 2.339, "bond_order": 0.98, "charge": 0.41, "angle_from_the_leaving_atom": 80}, {"atoms": "Si2–O9", "group": "OH₂", "length_ang": 1.83, "bond_order": 0.49, "charge": -0.74, "hydrogen_bonds_accepted": 0, "angle_from_the_leaving_atom": 179}]}], "ways_into_side_wells": [{"from": "the reactants' complex", "to": "intermediate 2", "point": "held point 3", "what": "No clearly lower saddle was found for this part, in which Si2–O9 forms, while H19 moves from F7 to F6. So B3LYP-D4 held that bond at a series of lengths, and relaxed each structure from its neighbour, starting from an arrangement that the learned potential had searched for. This is that scan's highest point.", "scan's_lengths_ang": [1.83, 1.98, 2.13, 2.31, 2.47, 2.63, 2.79, 2.95, 3.1, 3.27, 3.43], "scan's_B3LYP-D4_energies_above_a_minimum_with_the_bond_whole_kJ_per_mol": [-2.9, 0.4, 7.0, 15.3, 16.5, 16.9, 18.0, 19.7, 21.9, 24.1, 25.7], "free_energy_at_25_C_kJ_per_mol": {"ωB97M-V": 40.0, "PBE0-D3(BJ)": 43.4, "r²SCAN-D4": 38.0, "LC-ωPBE-D3(BJ)": 44.4, "ωB97M-V in C-PCM": 40.0}, "energy_without_thermal_terms_by_ωB97M-V_kJ_per_mol": -24.4, "centre": "Si2", "centre's_charge": 0.14, "centre's_neighbours": [{"atoms": "Si2–Br5", "group": "Br, which leaves", "length_ang": 2.319, "bond_order": 0.83, "charge": -0.34, "hydrogen_bonds_accepted": 0}, {"atoms": "Si2–Si1", "group": "SiH₃", "length_ang": 2.345, "bond_order": 0.98, "charge": 0.43, "angle_from_the_leaving_atom": 103}, {"atoms": "Si2–Si3", "group": "SiH₃", "length_ang": 2.345, "bond_order": 0.98, "charge": 0.42, "angle_from_the_leaving_atom": 103}, {"atoms": "Si2–Si4", "group": "SiH₃", "length_ang": 2.354, "bond_order": 0.97, "charge": 0.43, "angle_from_the_leaving_atom": 106}, {"atoms": "Si2–O9", "group": "OH₂", "length_ang": 3.427, "bond_order": 0, "charge": -0.84, "hydrogen_bonds_accepted": 0, "angle_from_the_leaving_atom": 170}]}, {"from": "the reactants' complex", "to": "an adduct", "point": "held point 4", "what": "No lower saddle was found for this part, in which Si2–O8 forms and H19 moves from O8 to F7. In its place this is the structure relaxed with Si2–O8 held apart, from which DFT falls to the bonded side when it's let go.", "force_left_on_that_bond_eV_per_ang": 0.03, "free_energy_at_25_C_kJ_per_mol": {"ωB97M-V": 59.4, "PBE0-D3(BJ)": 60.9, "r²SCAN-D4": 53.7, "LC-ωPBE-D3(BJ)": 61.9, "ωB97M-V in C-PCM": 60.9}, "energy_without_thermal_terms_by_ωB97M-V_kJ_per_mol": -6.0, "centre": "Si2", "centre's_charge": 0.14, "centre's_neighbours": [{"atoms": "Si2–Br5", "group": "Br, which leaves", "length_ang": 2.325, "bond_order": 0.83, "charge": -0.34, "hydrogen_bonds_accepted": 0}, {"atoms": "Si2–Si1", "group": "SiH₃", "length_ang": 2.348, "bond_order": 0.97, "charge": 0.43, "angle_from_the_leaving_atom": 102}, {"atoms": "Si2–Si3", "group": "SiH₃", "length_ang": 2.347, "bond_order": 0.97, "charge": 0.42, "angle_from_the_leaving_atom": 103}, {"atoms": "Si2–Si4", "group": "SiH₃", "length_ang": 2.348, "bond_order": 0.97, "charge": 0.43, "angle_from_the_leaving_atom": 102}, {"atoms": "Si2–O8", "group": "OH₂", "length_ang": 3.369, "bond_order": 0, "charge": -0.73, "hydrogen_bonds_accepted": 1, "angle_from_the_leaving_atom": 174}]}, {"from": "an adduct", "to": "intermediate 2", "point": "saddle 1", "what": "Between the two ends of its descents, H22 moves from F7 to O9.", "unstable_mode_per_cm": "82i", "that_mode_mostly_changes": ["O9–H22", "F7–H22"], "free_energy_at_25_C_kJ_per_mol": {"ωB97M-V": 25.4, "PBE0-D3(BJ)": 32.7, "r²SCAN-D4": 28.1, "LC-ωPBE-D3(BJ)": 34.1, "ωB97M-V in C-PCM": 17.3}, "energy_without_thermal_terms_by_ωB97M-V_kJ_per_mol": -44.7, "centre": "Si2", "centre's_charge": 0.35, "centre's_neighbours": [{"atoms": "Si2–Br5", "group": "Br, which leaves", "length_ang": 2.892, "bond_order": 0.25, "charge": -0.69, "hydrogen_bonds_accepted": 0}, {"atoms": "Si2–Si1", "group": "SiH₃", "length_ang": 2.339, "bond_order": 0.98, "charge": 0.41, "angle_from_the_leaving_atom": 80}, {"atoms": "Si2–Si3", "group": "SiH₃", "length_ang": 2.34, "bond_order": 0.98, "charge": 0.41, "angle_from_the_leaving_atom": 80}, {"atoms": "Si2–Si4", "group": "SiH₃", "length_ang": 2.341, "bond_order": 0.98, "charge": 0.41, "angle_from_the_leaving_atom": 80}, {"atoms": "Si2–O9", "group": "OH₂", "length_ang": 1.832, "bond_order": 0.49, "charge": -0.75, "hydrogen_bonds_accepted": 1, "angle_from_the_leaving_atom": 178}], "other_changing_bonds": [{"atoms": "F7–H22", "length_ang": 1.155, "bond_order": 0.39}, {"atoms": "O9–H22", "length_ang": 1.192, "bond_order": 0.43}]}], "net_reaction": {"about": "That bond's reaction with the neutral reagent, between separate molecules in the continuum with no explicit water, each at 1 mol/L but for water, which is pure. Against eight measured equilibria, ωB97M-V's net reactions are 28 kJ/mol (109%) too favourable for the four in which HF replaces a borate's OH, and 6 (47%) off on average for the rest. Against the NBS tables (Wagman et al., J. Phys. Chem. Ref. Data 11, Suppl. 2, 1982), ωB97M-V in SMD hydrates a lone HF 14 kJ/mol (43%) too weakly, and a water 4 kJ/mol (16%) too strongly, which by itself makes the side with HF too high.", "smiles": "F + [SiH3][Si]([SiH3])([SiH3])Br >> Br + F[Si]([SiH3])([SiH3])[SiH3]", "free_energy_at_25_C_kJ_per_mol": {"ωB97M-V": -4.9, "PBE0-D3(BJ)": 5.1, "r²SCAN-D4": -7.2, "LC-ωPBE-D3(BJ)": -0.6, "CCSD(T)": -0.7, "ωB97M-V in C-PCM": -8.6}, "energy_without_thermal_terms_by_ωB97M-V_kJ_per_mol": 3.7}, "other_saddles_or_held_points": {"about": "These are the structures' own B3LYP-D4 energies, with no thermal terms, above the reactants' complex. None is on the paths above.", "list": [{"between": ["intermediate 1", "an adduct"], "is_a_saddle": true, "energy_kJ_per_mol": 11.2, "changing_bonds_ang": ["Si–O 3.24"]}]}, "starts_in_the_search": 10880, "doubts": ["Some of these results are doubtful; see the notes after them."], "series": ["Si–Br, with H or SiH₃ on the centre, in which what changes is the number of SiH₃ groups on the centre", "Si(SiH₃)₃–Br with each etchant"], "structures_ang": {"the separate cluster": ["Si 1.921 -0.595 1.038", "Si -0.146 0.277 0.353", "Si -1.798 -1.371 0.111", "Si 0.032 1.670 -1.526", "Br -0.856 1.632 2.076", "H 1.742 -1.371 2.292", "H 2.877 0.517 1.278", "H 2.455 -1.486 -0.024", "H -1.923 -2.139 1.376", "H -3.098 -0.729 -0.208", "H -1.415 -2.291 -0.992", "H 0.496 0.867 -2.688", "H -1.294 2.265 -1.833", "H 1.008 2.754 -1.251"], "the reactants' complex": ["Si 1.508 -2.016 0.502", "Si -0.601 -1.090 0.939", "Si -0.558 0.920 2.148", "Si -2.136 -1.145 -0.831", "Br -1.530 -2.614 2.496", "F 1.096 -0.136 -2.937", "F 0.387 0.472 -0.742", "O 2.610 1.897 -0.135", "O -0.968 2.678 -1.551", "H 1.741 -3.222 1.340", "H 1.614 -2.417 -0.925", "H 2.577 -1.029 0.802", "H -1.200 0.742 3.477", "H 0.844 1.360 2.366", "H -1.286 1.988 1.418", "H -2.691 0.212 -1.073", "H -3.267 -2.061 -0.524", "H -1.479 -1.621 -2.076", "H 0.795 0.100 -2.018", "H 3.154 1.301 0.401", "H 1.799 1.374 -0.324", "H -1.904 2.432 -1.527", "H -0.502 1.876 -1.225"], "held point 1": ["Si -2.327 -1.945 1.362", "Si -0.346 -0.766 1.791", "Si -0.678 1.535 2.114", "Si 1.416 -1.346 0.343", "Br 0.291 -1.513 3.891", "F -0.665 0.354 -1.272", "F -0.201 -0.612 -3.294", "O 1.058 2.376 -1.252", "O 1.907 1.148 -3.686", "H -2.039 -3.403 1.376", "H -2.885 -1.570 0.038", "H -3.326 -1.641 2.420", "H -1.430 1.725 3.382", "H 0.638 2.216 2.231", "H -1.448 2.135 0.998", "H 2.143 -0.143 -0.128", "H 0.916 -2.127 -0.815", "H 2.369 -2.200 1.103", "H -0.439 -0.168 -2.312", "H 1.712 2.173 -0.567", "H 0.396 1.643 -1.189", "H 1.732 1.666 -2.871", "H 1.205 0.465 -3.664"], "intermediate 1": ["Si 1.319 -0.531 1.280", "Si -0.047 1.214 0.525", "Si 0.360 3.337 1.425", "Si -2.281 0.674 0.075", "Br -1.071 0.873 3.239", "F 0.562 1.430 -1.077", "F -0.531 -2.397 -1.448", "O 0.322 -0.599 -2.843", "O 1.433 -4.122 -0.486", "H 2.159 -0.105 2.430", "H 2.253 -0.946 0.190", "H 0.537 -1.729 1.670", "H -0.895 4.011 1.846", "H 0.996 4.209 0.391", "H 1.294 3.281 2.578", "H -2.649 -0.667 0.594", "H -3.213 1.684 0.638", "H -2.505 0.650 -1.402", "H 0.436 0.198 -2.278", "H -0.325 -0.346 -3.521", "H -0.191 -1.643 -2.031", "H 0.742 -3.523 -0.833", "H 1.294 -4.954 -0.962"], "held point 2": ["Si 1.319 -0.531 1.280", "Si -0.047 1.214 0.525", "Si 0.360 3.337 1.425", "Si -2.281 0.674 0.075", "Br -1.071 0.873 3.239", "F 0.562 1.430 -1.077", "F -0.531 -2.397 -1.448", "O 0.322 -0.599 -2.843", "O 1.433 -4.122 -0.486", "H 2.159 -0.105 2.430", "H 2.253 -0.946 0.190", "H 0.537 -1.729 1.670", "H -0.895 4.011 1.846", "H 0.996 4.209 0.391", "H 1.294 3.281 2.578", "H -2.649 -0.667 0.594", "H -3.213 1.684 0.638", "H -2.505 0.650 -1.402", "H 0.436 0.198 -2.278", "H -0.325 -0.346 -3.521", "H -0.191 -1.643 -2.031", "H 0.742 -3.523 -0.833", "H 1.294 -4.954 -0.962"], "the products' complex": ["Si 1.136 -0.025 -2.485", "Si 1.512 -1.205 -0.487", "Si 1.276 0.062 1.477", "Si 0.539 -3.342 -0.404", "Br -1.594 -0.614 -0.403", "F -1.856 3.387 1.690", "F 3.161 -1.531 -0.539", "O -1.427 2.649 -0.592", "O -2.571 0.764 2.564", "H 0.170 -0.715 -3.377", "H 0.663 1.361 -2.236", "H 2.429 0.078 -3.225", "H 2.626 0.226 2.095", "H 0.745 1.422 1.212", "H 0.413 -0.616 2.476", "H -0.331 -3.610 -1.577", "H 1.631 -4.361 -0.421", "H -0.242 -3.554 0.841", "H -2.351 1.696 2.375", "H -1.457 1.661 -0.595", "H -0.528 2.872 -0.888", "H -2.289 0.292 1.755", "H -1.655 3.103 0.743"], "intermediate 2": ["Si -2.129 -1.562 0.305", "Si 0.030 -0.696 0.063", "Si 0.711 -0.031 -2.075", "Si 1.676 -1.589 1.465", "Br 0.396 -3.284 -1.191", "F -2.869 1.421 -1.993", "F -1.989 2.282 0.016", "O 2.038 2.236 1.004", "O -0.207 0.922 0.885", "H -3.005 -0.575 1.002", "H -2.109 -2.795 1.132", "H -2.748 -1.861 -1.010", "H 2.082 -0.517 -2.381", "H -0.219 -0.503 -3.130", "H 0.748 1.460 -2.147", "H 2.015 -0.613 2.543", "H 2.927 -1.878 0.719", "H 1.201 -2.830 2.128", "H -2.494 1.791 -1.133", "H 2.042 3.014 0.423", "H 2.266 2.578 1.884", "H 0.630 1.484 0.972", "H -0.992 1.544 0.522"], "held point 3": ["Si -2.439 -1.744 -0.125", "Si -0.121 -1.834 -0.469", "Si 0.675 -0.297 -2.051", "Si 1.157 -1.938 1.505", "Br 0.164 -3.879 -1.524", "F 0.110 3.879 -0.475", "F -1.767 2.643 -0.052", "O 1.954 2.410 0.777", "O -0.335 0.920 1.558", "H -2.835 -2.862 0.771", "H -3.128 -1.909 -1.431", "H -2.851 -0.457 0.487", "H 0.004 -0.558 -3.352", "H 0.403 1.098 -1.632", "H 2.139 -0.486 -2.219", "H 2.111 -0.804 1.579", "H 1.935 -3.205 1.489", "H 0.280 -1.939 2.702", "H -0.859 3.261 -0.274", "H 1.344 2.991 0.259", "H 2.478 1.939 0.112", "H -0.954 1.439 1.004", "H 0.533 1.331 1.360"], "held point 4": ["Si -0.337 1.559 2.226", "Si 0.167 -0.673 1.698", "Si -1.710 -2.063 1.463", "Si 1.872 -1.083 0.136", "Br 1.128 -1.420 3.678", "F 0.935 2.051 -1.020", "F -0.850 -0.288 -3.416", "O -0.993 0.655 -1.173", "O 1.408 1.035 -3.702", "H 0.923 2.339 2.325", "H -1.004 1.556 3.554", "H -1.242 2.190 1.237", "H -1.256 -3.477 1.397", "H -2.588 -1.893 2.649", "H -2.475 -1.735 0.234", "H 2.383 -2.453 0.407", "H 2.978 -0.115 0.337", "H 1.387 -1.021 -1.261", "H -0.988 0.236 -2.132", "H 0.067 1.467 -1.078", "H -1.820 1.150 -1.076", "H 1.451 1.473 -2.833", "H 0.564 0.510 -3.650"], "saddle 1": ["Si -2.432 -1.314 -0.308", "Si -0.195 -0.700 -0.607", "Si 0.626 -0.682 -2.799", "Si 1.310 -1.301 1.082", "Br -0.010 -3.546 -1.089", "F 1.615 3.024 2.430", "F 1.584 2.431 0.099", "O -0.995 1.705 2.580", "O -0.312 1.090 -0.235", "H -3.247 -0.101 0.000", "H -2.584 -2.251 0.834", "H -3.001 -1.930 -1.533", "H 1.959 -1.330 -2.887", "H -0.307 -1.350 -3.740", "H 0.788 0.730 -3.262", "H 1.729 -0.100 1.861", "H 2.536 -1.912 0.512", "H 0.680 -2.250 2.035", "H 1.632 2.791 1.470", "H -0.917 1.454 1.642", "H -0.158 2.171 2.754", "H 0.656 1.770 -0.091", "H -0.961 1.601 -0.750"]}, "notes_on_the_results": {"doubts": ["The highest point of the climb is held point 1, and no saddle, so the barrier is only a rough one."]}, "run_times": ["search by a learned potential (OrbMol-v2) plus a model of solvation, 9 runs (9 to 23 atoms): 19 to 1,132 s each on 16 vCPUs (AMD EPYC, Intel Xeon).", "convergence of saddles, with the descents to their ends, by B3LYP-D4 in C-PCM water, in PySCF, 6 runs (23 atoms): 167 to 874 s each on 8 vCPUs (AMD EPYC, Intel Xeon).", "relaxation of the lowest candidates by B3LYP-D4 in C-PCM water, in PySCF, 6 runs (14 to 23 atoms): 30 to 406 s each on 8 vCPUs (AMD EPYC, Intel Xeon).", "vibrations by B3LYP-D4 in C-PCM water, in PySCF, 11 runs (14 to 23 atoms): 146 to 874 s each on 16 vCPUs (AMD EPYC, Intel Xeon).", "def2-TZVPD single points in PySCF, in four functionals in SMD water, and in ωB97M-V also in C-PCM and a vacuum, 17 runs (2 to 23 atoms): 11 to 865 s each on 4 vCPUs (AMD EPYC, Intel Xeon).", "relaxed scan of a bond by B3LYP-D4 in C-PCM water, in PySCF, 3 runs (23 atoms): 110 to 1,423 s each on 8 vCPUs (AMD EPYC, Intel Xeon).", "relaxation of the lowest candidates by B3LYP-D4 in C-PCM water, in PySCF, 6 runs (2 to 14 atoms): 12 to 82 s each on 4 vCPUs (AMD EPYC).", "vibrations by B3LYP-D4 in C-PCM water, in PySCF, 5 runs (2 to 9 atoms): 7 to 95 s each on 4 vCPUs (AMD EPYC).", "search by a learned potential (OrbMol-v2) plus a model of solvation, 2 runs (2 atoms): 11 to 18 s each on 4 vCPUs (AMD EPYC)."]}